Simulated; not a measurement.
{"title": "Selective deposition: the packing of a layer of ethanedithiol [1,2-ethanedithiol] on amorphous HfO₂ with 6.7 OH per nm²", "series": [{"series": "Selective deposition: a layer of ethanedithiol [1,2-ethanedithiol] on each surface", "what_changes": "the surface"}, {"series": "Selective deposition: a layer of each inhibitor on amorphous HfO₂ with 6.7 OH per nm²", "what_changes": "the inhibitor"}], "layer": "a layer of C₂H₅S₂ from ethanedithiol, held by S–Hf bonds, in place of some of the face's OH", "equation": "ethanedithiol + OH* → C₂H₅S₂* + H₂O", "notation": "A star marks what is bound to the surface.", "method": {"slab": "The slab was cut from a glass that the learned potential PET-MAD-S 1.6 quenched from the melt, and that r²SCAN+rVV10 relaxed to zero stress. Its lower part is held, and carries three split water molecules. That potential placed the water, and annealed the slab, and r²SCAN+rVV10 then chose among several forms. For this record DFT relaxed all but the 49 held atoms of the slab's 105 (Hf₂₈H₁₄O₆₃), in a periodic cell of 11.05 by 10.82 Å at 92° (1.19 nm²) that is 32.5 Å high.", "dft": "Plane-wave PAW DFT, with a cutoff of 540 eV (around which the plane waves fade out), the Γ point alone, Gaussian smearing of 0.01 eV and a dipole correction. Each gas is one molecule in a box, at the same cutoff. Structures were converged on r²SCAN+rVV10's own forces, nearly always to 0.04 eV/Å, and to 0.1 unless a doubt says otherwise, by our optimiser, in which a learned potential only chooses the next point. Each energy is then a single point with a search for lower electronic states, magnetic ones included. The values in HSE06-D3(BJ), optB88-vdW, rev-vdW-DF2 and ωB97M-V are such single points on r²SCAN+rVV10's structures, and not those methods' own minima or saddles.", "form": "Its form is the product of a first reaction on the clean face: condensation of its S–H with the face's O–H group. Our rule on r²SCAN+rVV10's rates picked it as the likeliest to last, of the forms that were calculated.", "search": "Molecules were added one at a time, from 405 starts in all, which the potential PET-MAD (PET-MAD-S 1.6, learned from r²SCAN without spin), with D3(BJ) added, relaxed and ranked. In that search each took the lowest site that was left, and the earlier ones kept theirs, though DFT may have preferred other sites at each coverage. The best were also annealed from 450 K with a second learned potential. At each listed coverage DFT took a few steps from the best few of each search, and relaxed the lowest. A lower packing may exist."}, "known_errors": ["This method's transition states missed our check against measurements: r²SCAN+rVV10 put 18 of 19, mostly of small molecules on silicon and metals, lower against the gas than experiments do, and was off by 0.38 eV on average (76% of their mean size, or 3.7 decades in a rate at 250 °C), and rev-vdW-DF2 by 0.30 eV (59%). A second check judged r²SCAN+rVV10's mean errors by pass marks that we fixed beforehand. Its measurements are mostly of small molecules, and its desorptions mostly of weakly bound ones, near 200 K. The 55 free-energy barriers to desorption from metals were 22% off, mostly too high, which passes, but is no better than guessing one value for all (rev-vdW-DF2 was 30% off, mostly too low, and misses). Without Au and Ag r²SCAN+rVV10's error is 32%, which would miss. The 31 on bare oxides and graphite were 18% off, which passes (rev-vdW-DF2 was 29% off, and misses). The 20 prefactors of desorption were 1.5 decades off, mostly too high, which only just passes, but is no better than guessing one value for all. The 16 free-energy barriers to a first reaction on metals were 26% off, mostly too low, which misses (rev-vdW-DF2 was 26% off, mostly too low, and misses). The 14 free-energy barriers to a layer's decomposition on metals were 51% off, mostly too high, which misses, and is no better than guessing one value for all (rev-vdW-DF2 was 50% off, and misses). The worst was four times too high, in a perfect layer that left its fragments no free site, and 3 more layers gave no value. The 10 chances that a precursor reacts at a collision were 4.2 decades off, too high in 8, which misses, and is no better than guessing one value for all (rev-vdW-DF2 was 4.0 decades off, too high in 8, and misses). About half of those references are our estimates from the dose that saturates a face, whereas the calculation is for its best site. The 12 chances that H₂ or CH₄ reacts at a collision with a metal were 1.6 decades off, too high in 12, which passes (rev-vdW-DF2 was 1.0 decades off, too high in 10, and passes). The 43 full layers' densities were 27% off, which misses. On metals the outcome was right for 42 of 43 molecules that react on heating, and 18 of 27 that leave whole, which misses. Another 5 of its slowest cases hadn't ended. No rate was checked for a precursor of Mo, Ru or Hf, on a native oxide, or for any precursor on a layer.", "Of 30 random early layers that were searched again, twice as hard and from another seed, 28 (nine on conductors) were compared in r²SCAN+rVV10, as the other two had since been given another form. The full layer's count changed in 10 (36%), by one molecule in seven and by two in three, so its density is rough. At the same coverage the mean energy of adding moved by 0.05 eV on average (4% of its mean size), either way. The first molecule's moved by over 0.1 eV in five, and by 0.69 eV (32%) at most.", "This is one patch of 1.2 nm² of one glass, whose sites differ from each other and from other patches'.", "Every molecule takes one form, that of the first on the clean face, and counts only if it lies about as close to the face as that. Later reactions, such as further bonds to the face or cross-links, are left out, as are the barriers to adding each molecule. The cell holds a whole number of molecules, so the density comes in steps of 0.84 per nm². A real layer has disorder and gaps that so small a cell can't show.", "Energies are electronic ones, extrapolated to no smearing, with no zero-point, thermal or entropy terms and no spin–orbit coupling. They hold for this slab and coverage, and the slab's size wasn't varied for this case.", "These are calculated steps on ideal slabs, and no forecast of whether or where a film grows, even where the methods agree. A rule that we built on such steps called 22 of 50 published cases of selective deposition rightly (44%), where always saying “no selectivity” gets 25."], "coverages": {"about": "An energy of adding is the equation's, for each molecule that was added since the row before, and is negative where that is favourable. Heights are those of each molecule's top atom above the clean face's four highest heavy atoms. The hidden share and the widest opening (a circle's diameter) are of the molecules' van der Waals spheres, seen from straight above. The spacing is the mean distance to the nearest molecule's foot. Charges are Bader's, for each molecule's largest fragment. All but the energies are r²SCAN+rVV10's.", "in_order": [{"molecules": 0, "per_nm2": 0.0, "protons_on_the_face": {"O–H": 8}, "dipole_e_Å": 0.45, "levels_from_the_vacuum_eV": {"highest_filled": -5.68, "lowest_empty": -1.4}}, {"molecules": 1, "per_nm2": 0.8, "energy_of_adding_eV": {"r²SCAN+rVV10": -0.24, "rev-vdW-DF2": -0.18, "optB88-vdW": -0.26, "HSE06-D3(BJ)": -0.46, "ωB97M-V": -0.26}, "bonds_to_the_face": {"S–Hf": {"for_each_molecule": 2.0, "mean_Å": 2.78}}, "heights_Å": [3.3], "spacing_Å": 10.8, "hidden_share": 0.23, "widest_opening_Å": 9.2, "charge_e": -0.62, "protons_on_the_face": {"O–H": 7}, "dipole_e_Å": 0.52, "levels_from_the_vacuum_eV": {"highest_filled": -5.45, "lowest_empty": -1.28}}, {"molecules": 2, "per_nm2": 1.7, "bonds_to_the_face": {"S–Hf": {"for_each_molecule": 2.0, "mean_Å": 2.72}}, "heights_Å": [2.7, 3.3], "spacing_Å": 5.9, "hidden_share": 0.47, "widest_opening_Å": 4.8, "charge_e": -0.61, "protons_on_the_face": {"O–H": 6}, "dipole_e_Å": 0.48, "levels_from_the_vacuum_eV": {"highest_filled": -5.39, "lowest_empty": -1.32}}, {"molecules": 3, "per_nm2": 2.5, "bonds_to_the_face": {"S–Hf": {"for_each_molecule": 2.3, "mean_Å": 2.76}}, "formulas_after_protons_moved": {"C₂H₅S₂": 2, "C₂H₄S₂": 1}, "heights_Å": [2.0, 2.4, 3.3], "spacing_Å": 4.6, "hidden_share": 0.67, "widest_opening_Å": 4.2, "charge_e": -0.83, "protons_on_the_face": {"O–H": 6}, "dipole_e_Å": 0.43, "levels_from_the_vacuum_eV": {"highest_filled": -5.07, "lowest_empty": -1.53}}, {"molecules": 4, "per_nm2": 3.3, "is": "the full layer", "bonds_to_the_face": {"S–Hf": {"for_each_molecule": 2.0, "mean_Å": 2.66}}, "formulas_after_protons_moved": {"C₂H₅S₂": 3, "C₂H₄S₂": 1}, "heights_Å": [2.0, 2.4, 3.3, 4.0], "spacing_Å": 3.3, "hidden_share": 0.84, "widest_opening_Å": 2.3, "charge_e": -0.76, "protons_on_the_face": {"O–H": 5}, "dipole_e_Å": 0.31, "levels_from_the_vacuum_eV": {"highest_filled": -5.27, "lowest_empty": -1.7}}, {"molecules": 5, "per_nm2": 4.2, "is": "one more than the full layer", "bonds_to_the_face": {"S–Hf": {"for_each_molecule": 2.4, "mean_Å": 2.73}}, "formulas_after_protons_moved": {"C₂H₅S₂": 4, "C₂H₄S₂": 1}, "heights_Å": [2.1, 2.6, 2.6, 3.3, 3.7], "spacing_Å": 3.8, "hidden_share": 0.93, "widest_opening_Å": 1.1, "charge_e": -0.73, "protons_on_the_face": {"O–H": 4}, "dipole_e_Å": -0.11, "levels_from_the_vacuum_eV": {"highest_filled": -5.83, "lowest_empty": -2.73}}]}, "full_layer": {"criterion": "By our own criterion the layer is full once further molecules would each gain over 0.7 eV less than the first, on average. That is, roughly and within bounds of our own, how much more weakly a molecule could bind and still be taken up and stay at 200 °C.", "molecules": 4, "per_nm2": 3.3, "count_by_each_method_among_the_listed_coverages": {"r²SCAN+rVV10": 4, "rev-vdW-DF2": 4, "optB88-vdW": 4, "HSE06-D3(BJ)": 4, "ωB97M-V": 4}}, "values": [{"quantity": "the energy of adding the first molecule", "eV": {"r²SCAN+rVV10": -0.24, "rev-vdW-DF2": -0.18, "optB88-vdW": -0.26, "HSE06-D3(BJ)": -0.46, "ωB97M-V": -0.26}, "agreement": "The slab's 5 methods with dispersion agree on the sign, and span 0.28 eV, or 117% of r²SCAN+rVV10's value."}, {"quantity": "the mean energy of adding a molecule, up to the full layer", "eV": {"r²SCAN+rVV10": -0.17, "rev-vdW-DF2": -0.14, "optB88-vdW": -0.21, "HSE06-D3(BJ)": -0.48, "ωB97M-V": -0.17}, "agreement": "The slab's 5 methods with dispersion agree on the sign, and span 0.34 eV, or 200% of r²SCAN+rVV10's value."}], "structure": {"about": "The full layer as r²SCAN+rVV10 relaxed it, in Å, without the hydrogens on carbon. The vacuum lies along +z.", "cell_in_the_plane": [[11.05, 0.0], [-0.3, 10.82]], "molecules": ["S 5.30 5.60 19.22; C 6.59 4.49 19.87; C 7.98 5.10 19.84; S 8.73 5.32 18.20; H 8.79 4.00 17.88", "S 2.81 10.71 17.34; C 1.15 11.24 17.92; C 1.13 11.54 19.40; S 2.19 12.95 19.89; H 3.36 12.34 19.63", "S 8.65 1.80 17.31; C 8.27 0.68 18.70; C 6.80 0.30 18.72; S 6.22 -0.35 17.11; H 6.79 -2.29 17.22", "S 3.24 7.14 17.54; C 2.18 7.18 19.04; C 1.41 5.90 19.22; S 0.34 5.94 20.69; H 1.33 5.98 21.59"], "atoms_of_the_face_that_they_are_bonded_to": "Hf 4.44 4.88 16.93; Hf 2.21 10.04 14.76; Hf 7.95 0.25 15.25; Hf 4.65 1.64 15.93; Hf 1.89 6.81 15.37; O 6.91 7.62 17.25"}, "notes_on_the_results": {"doubts": ["At 200 °C, with the inhibitor at 100 Pa and what it gives off at 0.1 Pa, this layer's free energy is about 0.3 eV a cell above that of a layer of 3 molecules, by r²SCAN+rVV10 and a lone molecule's thermal terms. So it would fill only with more of the inhibitor, or less of that gas."]}, "run_times": ["search for a layer's packing with the learned potential PET-MAD and D3(BJ), 7 runs (114 to 168 atoms): 290 to 768 s each on 32 vCPUs (AMD EPYC).", "r²SCAN+rVV10 relaxation, with the learned potential PET-MAD choosing the steps, 3 runs (105 to 126 atoms): 23 to 197 s each on 16 vCPUs (AMD EPYC, Intel Xeon).", "r²SCAN+rVV10 single point, with a search for lower electronic states, 9 runs (105 to 147 atoms): 104 to 387 s each on 16 vCPUs (AMD EPYC, Intel Xeon).", "anneals by molecular dynamics, and relaxations with a learned potential, and not DFT, 6 runs (112 to 147 atoms): 127 to 149 s each on one shared H100.", "r²SCAN+rVV10 start of a relaxation, with the learned potential PET-MAD choosing the steps, 30 runs (112 to 147 atoms): 39 to 315 s each on 16 vCPUs (AMD EPYC, Intel Xeon).", "r²SCAN+rVV10 relaxation of a molecule in the DFT code, with the learned potential PET-MAD choosing the steps, 2 runs (3 to 10 atoms): 42 to 44 s each on 8 vCPUs (Intel Xeon).", "r²SCAN+rVV10 single point of a molecule in the DFT code, with a search for lower electronic states, 2 runs (3 to 10 atoms): 23 to 46 s each on 8 vCPUs (AMD EPYC, Intel Xeon).", "search for a layer's weakest molecule with the learned potential PET-MAD and D3(BJ) (141 atoms): 88 s on 16 vCPUs (AMD EPYC).", "rev-vdW-DF2 single point, with a search for lower electronic states, 6 runs (105 to 140 atoms): 49 to 151 s each on 16 vCPUs (AMD EPYC, Intel Xeon).", "optB88-vdW single point, with a search for lower electronic states, 6 runs (105 to 140 atoms): 53 to 288 s each on 16 vCPUs (AMD EPYC, Intel Xeon).", "HSE06-D3(BJ) single point, with a search for lower electronic states (105 atoms): 21 s on one H200.", "ωB97M-V single point, with a search for lower electronic states (105 atoms): 47 s on one H200.", "HSE06-D3(BJ) single point, with a search for lower electronic states, 5 runs (112 to 140 atoms): 496 to 2,225 s each on 16 vCPUs (AMD EPYC, Intel Xeon).", "ωB97M-V single point, with a search for lower electronic states, 5 runs (112 to 140 atoms): 1,834 to 2,355 s each on 16 vCPUs (AMD EPYC).", "rev-vdW-DF2 single point of a molecule in the DFT code, with a search for lower electronic states, 2 runs (3 to 10 atoms): 15 to 18 s each on 8 vCPUs (AMD EPYC).", "optB88-vdW single point of a molecule in the DFT code, with a search for lower electronic states, 2 runs (3 to 10 atoms): 16 s each on 8 vCPUs (AMD EPYC).", "HSE06-D3(BJ) single point of a molecule in the DFT code, with a search for lower electronic states, 2 runs (3 to 10 atoms): 22 to 49 s each on 8 vCPUs (AMD EPYC, Intel Xeon).", "ωB97M-V single point of a molecule in the DFT code, with a search for lower electronic states, 2 runs (3 to 10 atoms): 54 to 137 s each on 8 vCPUs (AMD EPYC, Intel Xeon)."]}